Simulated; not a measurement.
{"step": "Ru(acac)2(CO)2* → Ru(CH3C(O)CHC(CH2)O)(acac)(CO)2* + H*", "covered_by": "Si*, 25 in the cell, or 15.7 a nm²", "abbreviations": {"acac": "acetylacetonate, C5H7O2"}, "face": "Ru(0001)", "about": "Part of a network of reactions for the thermal atomic layer deposition of Ru on itself. The slab was cut from the crystal at rev-vdW-DF2's lattice (a = 2.711, c = 4.276 Å), and is 6.4 Å thick, with its lowest 50% of atoms held. In rev-vdW-DF2's tests of this slab with Cl, CO and an adatom, a finer k-mesh than the energies' moved an energy of adsorption by up to 0.01 eV (0.5%), a wider cell (where the site was the same) by 0.01 eV (0.6%), and more held layers by 0.07 eV (3.3%), where the percentages are of those energies' mean size.", "method": "Plane-wave PAW DFT in our DFT code. rev-vdW-DF2 made the structures and vibrations, from starts that learned potentials proposed, and r²SCAN+rVV10, optB88-vdW and RPBE are single points on those structures. optB88-vdW is close kin to rev-vdW-DF2, so their agreement shows little. RPBE has no dispersion, so it binds large fragments too weakly, to the slab and to each other. A star marks what is adsorbed. Energies are electronic, with no zero-point energy unless they say so. PET-MAD ran with D3 dispersion. The slab is Ru100, with its lowest 50 atoms held, in a cell of 1.59 nm² by 30 Å, with a dipole correction. Its k-mesh is 2×2 shifted for structures and 3×3 shifted for energies, which are extrapolated from a Gaussian smearing of 0.2 eV. Each energy had a search for lower electronic states. rev-vdW-DF2's also tested for a magnet, and the other methods have spin only where it found one. In a bond or a structure the slab's atoms are marked (s) and the layer's (l), and z is from the slab's highest atom under the layer alone. Atoms count as bonded within 1.22 times the sum of their covalent radii plus 0.1 Å, and hollows of different stacking aren't told apart. Wavenumbers are with the slab held still, so by the reduced mass the stretch of a bond to one of its atoms is too low, by up to about half where that atom is much the lighter. The layer is held still too, so the stretch of a heavy atom's bond to one of its light atoms can be several times too low. The layer serves as the surface. Its atoms stay near their places in the lowest arrangement found in which all touch the slab, and none of the slab's moves by over about 1.8 Å. Each energy is taken against that layer alone. Whatever the equation names is added to the whole layer. Whether such a layer would form, or last at a process's temperature, isn't tested here. Each reactant and product is at its lowest found, in a cell of its own with the whole layer. But Ru(acac)2(CO)2* was sought by landing the free molecule, so a lower form may lie behind a barrier. A path may pass through such a form, and the values still count from the given one.", "the_layer_alone_in_rev-vdW-DF2": {"copies_by_their_bonds": {"Si to 3 Ru": 23, "no bond to the slab": 2}, "contacts_of_bonding_length_between_copies": {"Si–Si": 59}}, "search": "The learned potential PET-MAD began 18 scans and 40 guesses with the bonds half made, and refined the lowest. DFT tried 3 of its lowest paths, and a lower one may exist. Moves between sites are taken to be faster than the step.", "known_errors": ["Against 15 barriers of small molecules on Ru, Rh, Ir and NiAl, derived from measurements (three are those of functionals that match molecular beams, one of them RPBE), the mean absolute error was 0.41 eV (46% of the mean size) in rev-vdW-DF2, 0.50 (55%) in r²SCAN+rVV10, 0.35 (39%) in optB88-vdW and 0.16 (18%) in RPBE. On average rev-vdW-DF2 put the 7 from the gas 0.56 eV (77%) too low, the 5 splittings on the surface 0.29 eV (31%) too low and the 3 recombinations 0.28 eV (22%) too high. In rev-vdW-DF2, 29 differences between them of over 0.2 eV (0.87 on average) were 58% off, and 86% had the right sign. So rev-vdW-DF2 missed our pass mark (0.2 eV and 25%, with differences under 50% off and 85% right in sign). RPBE met it. Trends between faces are barely tested. No measured case had a halogen, a precursor or a large ligand, or was on Mo or a silicide.", "In all 26 whole reactions that were checked against tabulated enthalpies (of metal halides, carbonyls and RuO₄), all four methods put the way from the gaseous precursor to the film too far uphill, by a mean 1.6 to 1.9 eV a molecule (47% to 57% of the mean size). Their spread doesn't show this error, and how it's shared among the steps is unknown.", "That check is of clean faces. Among spectators only two values were checked, water's binding among O on Ru and CO's barrier to burning among O on Rh (with 0.44 of a layer, against the measured 0.5), and the mean absolute error was 0.18 eV (20% of the mean size) in rev-vdW-DF2, 0.33 (37%) in r²SCAN+rVV10, 0.18 (21%) in optB88-vdW and 0.27 (30%) in RPBE. These are too few for a pass.", "A lower arrangement may exist. A fragment that is no step's reactant has seldom had such a start.", "Of 161 random states and tops on covered faces, a search twice as long from another seed found one lower by over 0.1 eV for 29 (18%), by 1.12 eV at most, and only a higher one for 25. It found one for 1 of the 2 that had none.", "In 14 random cases with no spin in the narrower cells, VASP's r²SCAN+rVV10 gave the saddles' heights over their two ends within 0.008 eV of this program's on average (1.0% of their mean size), and 0.04 eV at worst."], "outcome": "The top is a saddle that was converged on DFT's forces, with a negative curvature along its mode. DFT relaxations from its two sides gave the structures before and after it. Those could stop at 0.05 eV/Å, so either may be a shelf and no true minimum.", "top_above_the_reactants_eV": {"covered": {"rev-vdW-DF2": 0.61, "optB88-vdW": 0.66}, "clean": {"rev-vdW-DF2": 0.04, "r²SCAN+rVV10": 0.05, "optB88-vdW": 0.07, "RPBE": 0.06}}, "top_above_the_free_molecule_eV": {"covered": {"rev-vdW-DF2": -0.25, "r²SCAN+rVV10": -0.49, "optB88-vdW": -0.43, "RPBE": 1.68, "range": "2.17 eV, 305% of their mean size (0.24 eV without RPBE)", "signs": "differ, but only by RPBE's"}, "clean": {"rev-vdW-DF2": -2.84, "r²SCAN+rVV10": -3.65, "optB88-vdW": -2.69, "RPBE": 0.58}}, "top_above_the_products_eV": {"covered": {"rev-vdW-DF2": 2.91, "r²SCAN+rVV10": 3.61, "optB88-vdW": 2.77, "RPBE": 1.74, "range": "1.87 eV, 68% of their mean size (0.84 eV without RPBE)"}, "clean": {"rev-vdW-DF2": 1.67, "r²SCAN+rVV10": 1.85, "optB88-vdW": 1.59, "RPBE": 0.84}}, "reaction_energy_eV": {"covered": {"rev-vdW-DF2": -2.3, "r²SCAN+rVV10": -3.19, "optB88-vdW": -2.11, "signs": "agree"}, "clean": {"rev-vdW-DF2": -1.63, "r²SCAN+rVV10": -1.8, "optB88-vdW": -1.52, "RPBE": -0.78}}, "rise_of_the_top_from_the_clean_face_eV": {"rev-vdW-DF2": 2.59, "r²SCAN+rVV10": 3.16, "optB88-vdW": 2.26, "RPBE": 1.1, "range": "2.06 eV, 90% of their mean size (0.90 eV without RPBE)", "signs": "agree"}, "rates": {"about": "By transition-state theory, at kT/h over the highest in free energy of the top and the two sides, with no tunnelling, diffusion or count of equivalent paths. Where two fragments meet, a constant is per site, and is to be multiplied by both coverages. The adsorbate's atoms vibrate harmonically on a rigid slab, with imaginary modes and those under 50 cm⁻¹ raised to that, which understates the entropy of what is loosely bound. They leave out the layer's own vibrations and the entropy of its arrangements.", "°C": [200, 300, 400], "forward": {"rev-vdW-DF2_zero_point_change_to_the_top_eV": -0.17, "rev-vdW-DF2_prefactor_over_the_top_at_300_°C_per_s": "3.2e+11", "log10_rate_constant_per_s": {"rev-vdW-DF2": [6.8, 7.6, 8.2], "r²SCAN+rVV10": [8.9, 9.4, 9.7], "optB88-vdW": [6.2, 7.2, 7.8], "RPBE": [2.7, 4.2, 5.4], "range": [6.2, 5.2, 4.3], "range_without_RPBE": [2.7, 2.2, 1.9]}}, "backward": {"rev-vdW-DF2_zero_point_change_to_the_top_eV": -0.04, "rev-vdW-DF2_prefactor_over_the_top_at_300_°C_per_s": "1.3e+15", "log10_rate_constant_per_s": {"rev-vdW-DF2": [-15.5, -10.1, -6.3], "r²SCAN+rVV10": [-22.9, -16.2, -11.5], "optB88-vdW": [-14.0, -8.8, -5.2], "RPBE": [-3.0, 0.2, 2.5], "range": [19.9, 16.4, 14.0], "range_without_RPBE": [8.9, 7.4, 6.3]}}, "from_the_gas": {"about": "Of an ideal gas that is trapped at every collision, and then either leaves or takes this step, on 15 sites a nm².", "collisions_per_site_and_s_at_10_Pa": [4300.0, 3900.0, 3600.0], "log10_chance_per_collision": {"rev-vdW-DF2": [-3.4, -4.0, -4.4], "r²SCAN+rVV10": [-1.0, -2.0, -2.7], "optB88-vdW": [-1.5, -2.4, -3.0], "RPBE": [-24.0, -21.0, -18.9], "range": [23.0, 19.0, 16.2], "range_without_RPBE": [2.4, 2.0, 1.7]}}}, "in_rev-vdW-DF2": {"apart": {"Ru(acac)2(CO)2*": "no bond to the slab", "Ru(CH3C(O)CHC(CH2)O)(acac)(CO)2*": "Ru to 3 Si; C to 1 Si (×2); O to 1 Si (×3)", "H*": "H to 1 Si"}, "along_the_path": {"before": {"eV_against_the_top_on_the_structures_mesh": -0.69, "parting_C11–H13_Å": 1.1, "bonded": "O to 1 Si"}, "top": {"eV_against_the_top_on_the_structures_mesh": 0.0, "parting_C11–H13_Å": 1.68, "bonded": "H to 1 Si; O to 1 Si"}, "after": {"eV_against_the_top_on_the_structures_mesh": -0.11, "parting_C11–H13_Å": 2.69, "bonded": "H to 1 Si; O to 1 Si"}}, "at_the_top": {"bonds_to_the_slab_Å": {"H13–Si(l)": [1.6], "O15–Si(l)": [1.74]}, "own_bonds_Å": {"C2–C6": 1.5, "Ru1–O7": 2.06, "C6–O7": 1.29, "C6–C8": 1.4, "C8–C10": 1.41, "C10–C11": 1.38, "Ru1–O15": 2.18, "C10–O15": 1.43, "C16–C20": 1.5, "Ru1–O21": 2.06, "C20–O21": 1.29, "C20–C22": 1.41, "C22–C24": 1.4, "C24–C25": 1.5, "Ru1–O29": 2.06, "C24–O29": 1.29, "Ru1–C30": 1.87, "C30–O31": 1.16, "Ru1–C32": 1.84, "C32–O33": 1.16}, "bader_charge_e": -1.01, "bader_charges_e": {"Ru1": 1.34, "C2": 0.02, "C6": 0.72, "O7": -1.06, "C8": -0.04, "C10": 0.36, "C11": -0.07, "O15": -1.31, "C16": 0.02, "C20": 0.73, "O21": -1.08, "C22": -0.06, "C24": 0.73, "C25": 0.01, "O29": -1.11, "C30": 0.95, "O31": -1.1, "C32": 0.98, "O33": -1.09}, "work_function_eV": {"the_layer_alone": 5.03, "with_it": 4.93}, "wavenumbers_cm-1": "353i 21 28 33 45 54 62 70 76 80 85 88 93 100 110 128 163 173 179 183 200 208 234 256 257 272 309 375 411 422 441 448 477 498 513 526 535 537 543 577 593 624 627 637 651 658 675 679 729 780 811 837 886 914 924 941 986 997 1001 1007 1013 1015 1016 1120 1181 1187 1237 1262 1336 1343 1346 1358 1376 1401 1403 1409 1416 1418 1434 1437 1487 1510 1526 1582 1973 2038 2934 2940 2943 2987 3001 3003 3039 3042 3045 3048 3084 3091 3142", "structure_Å": "Ru1 0.00 0.00 6.62; C2 -3.63 2.32 6.12; H3 -3.28 3.10 5.42; H4 -3.62 2.76 7.13; H5 -4.66 2.04 5.85; C6 -2.69 1.15 6.06; O7 -1.51 1.39 6.54; C8 -3.12 -0.06 5.52; H9 -4.20 -0.21 5.40; C10 -2.31 -1.15 5.13; C11 -2.72 -2.43 4.84; H12 -1.99 -3.21 4.64; H13 -3.16 -2.28 3.22; H14 -3.72 -2.74 5.15; O15 -0.94 -0.85 4.85; C16 3.69 -2.08 5.72; H17 3.76 -2.64 6.66; H18 4.69 -1.73 5.42; H19 3.32 -2.78 4.95; C20 2.71 -0.95 5.86; O21 1.56 -1.31 6.30; C22 3.09 0.35 5.51; H23 4.15 0.52 5.29; C24 2.22 1.43 5.31; C25 2.74 2.78 4.90; H26 3.82 2.78 4.72; H27 2.21 3.12 4.01; H28 2.50 3.50 5.70; O29 0.94 1.38 5.41; C30 -0.89 -1.23 7.72; O31 -1.39 -1.98 8.44; C32 0.73 0.75 8.13; O33 1.18 1.22 9.08; Si(l) -3.41 -2.29 1.64; Si(l) -0.56 -0.76 3.16"}}, "notes": ["Ru(acac)2(CO)2* is bound differently on the clean face (Ru to 1 Ru; O to 1 Ru (×3); C to 1 Ru (×2); H to 1 Ru; C to 2 Ru), so the two faces' values are of unlike states.", "Ru(acac)2(CO)2* is taken as it lands from the gas, with no full bond from its Ru to the slab. A form with one may be much lower, and may be the one in which it lands on another face.", "Some of the clean face's values are from a cell of another width.", "In RPBE the reactant lies above the free molecule at this structure, so barriers and rates from that state mean little there."], "doubts": ["Some of these results are doubtful; see the notes after them."], "notes_on_the_results": {"doubts": ["In rev-vdW-DF2 1 of 3 starts of Ru(CH3C(O)CHC(CH2)O)(acac)(CO)2* didn't stay as they were. The lowest of those became Ru(CO)2* + acac* + CH3C(O)CHC(CH2)O*, 0.44 eV below the given state, which may be short-lived.", "In rev-vdW-DF2 the minimum just after the top is shallow, and lies about 2.80 eV above the products' own states. The way on from there wasn't followed, so the barrier may be too low."]}, "run_times": ["a search for a fragment's layers with the learned potential PET-MAD (137 atoms): 3,958 s on 16 vCPUs (AMD EPYC).", "anneals by molecular dynamics, and relaxations with a learned potential, and not DFT (125 atoms): 116 s on one shared H100.", "relaxations with a learned potential, and not DFT (125 atoms): 2 s on one shared H100.", "rev-vdW-DF2 relaxation of a slab in our DFT code, 4 runs (125 atoms): 85 to 866 s each on 16 vCPUs (AMD EPYC, Intel Xeon).", "rev-vdW-DF2 single point on a slab in our DFT code, with a search for lower electronic states, 2 runs (125 atoms): 60 to 2,679 s each on 16 vCPUs (AMD EPYC, Intel Xeon).", "a search for a fragment's poses with the learned potential PET-MAD (158 atoms): 2,507 s on 16 vCPUs (Intel Xeon).", "a search for a step's saddles with the learned potential PET-MAD (158 atoms): 3,157 s on 16 vCPUs (Intel Xeon).", "rev-vdW-DF2 search for a saddle and its ends in our DFT code, with the learned potential PET-MAD choosing the steps (158 atoms): 4,320 s on 16 vCPUs (AMD EPYC).", "a run of our DFT code that needed more memory, 2 runs (125 to 158 atoms): 575 to 871 s each on 16 vCPUs (AMD EPYC, Intel Xeon).", "rev-vdW-DF2 single point on a slab in our DFT code, with a search for lower electronic states, 2 runs (125 to 158 atoms): 875 to 1,366 s each on 32 vCPUs (Intel Xeon).", "r²SCAN+rVV10 single point on a slab in our DFT code, with a search for lower electronic states, 2 runs (125 to 158 atoms): 522 to 785 s each on 16 vCPUs (AMD EPYC, Intel Xeon).", "optB88-vdW single point on a slab in our DFT code, with a search for lower electronic states, 2 runs (125 to 158 atoms): 196 to 230 s each on 16 vCPUs (AMD EPYC, Intel Xeon).", "RPBE single point on a slab in our DFT code, with a search for lower electronic states, 2 runs (125 to 158 atoms): 199 to 365 s each on 16 vCPUs (AMD EPYC, Intel Xeon).", "rev-vdW-DF2 force constants of an adsorbate by finite differences in our DFT code, 6 runs (158 atoms): 1,858 to 7,548 s each on 16 vCPUs (AMD EPYC, Intel Xeon)."]}